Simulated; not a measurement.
{"formula": "Sr2Ca5Ag2", "space_group": "Cmce", "property": "orbital make-up of the electronic states", "method": {"name": "r²SCAN, with Löwdin's projections of the states", "program": "our DFT code", "known_error": "In our tests on 61 crystals, our DFT code and VASP agreed within 0.05 eV on a centre and 1 point on a share nine times in ten, but another choice of orbitals often changes a share by 10 to 60% of itself, and typically moves a centre by 0.1 eV, or by 0.3 for an early metal's d and 0.7 for a metal's p."}, "notes": ["Our DFT code projects the states on free atoms' orbitals, made orthogonal by Löwdin's method, and our own script averages over energy, so counts and shares are approximate."], "caution": "Some of these results are doubtful; see the notes after them.", "structure": {"cell": {"a": 21.627, "b": 8.034, "c": 8.033}, "sites": [["Sr", "8d", 0.2296, 0, 0], ["Ca", "4a", 0, 0, 0], ["Ca", "16g", 0.1, 0.1719, 0.3281], ["Ag", "8f", 0, 0.1244, 0.6242]], "relaxed_in": "r²SCAN", "starting_structure": "a calculated one from the Alexandria database"}, "values": {"filled_shells": null, "shares_at_the_fermi_level_percent": null}, "ground_state": {"method": "r²SCAN", "program": "our DFT code", "energy_above_hull_meV_per_atom": 32, "magnetic_order": "ferromagnetic", "kind_of_order_is_decided_in_this_method": false}, "notes_on_the_results": {"notes": ["A run for this analysis departs from the ground state's: a moment differs by 0.62 μB. So one of the two isn't converged, or they are in different states. For that reason its figures, which follow, don't count as the crystal's values. Filled states per atom, of the shells that this analysis covers, with their centre, and in brackets their mean energies around the 10% and the 90% mark: Ag 4d, 9.9 electrons at −5.19 eV (−5.64 to −4.79). Energies are from the Fermi level, and states are counted down to −12 eV. A shell may have gaps between its marks, and a little weight in a distant band can pull either one far out.", "A run for this analysis departs from the ground state's: a moment differs by 0.62 μB. So one of the two isn't converged, or they are in different states. For that reason its figures, which follow, don't count as the crystal's values. States at the Fermi level, per eV and per atom of each element: Sr 4d 1.177, Ca 3d 0.562 and Ag 4d 0.026. So the states there are 31% Sr 4d, 37% Ca 3d, 1% Ag 4d and 32% in other orbitals. The d shells of Sr and Ca are wide enough to take in part of their neighbours' states, so their shares can be too high. All the states, of both spins, per eV and atom: 0.852 at the Fermi level. Below it they average 0.788 over 0.3 eV and 0.622 over 1.5 eV, and above it 1.042 and 1.156. Within 1.5 eV of the Fermi level, and averaged over about 0.1 eV, that density is highest (1.51) at +0.85 eV. It is lowest (0.40) at −1.10 eV.", "The remaining notes are on the crystal's structure and ground state.", "The magnetic order is undecided, since the lowest states are too close to rank with confidence. DFT often gives a metal weak moments that the real one lacks, so this one's may not be real."]}, "run_times": {"this_property": ["Our DFT code, r²SCAN single point with density of states, 8 runs (18 atoms, 648-point k-mesh for the density of states, spin-polarised): from 5.2 min (5×5×5 k-mesh) to 12 min (7×7×7 k-mesh) on 16 vCPUs, summing to 67 min.", "Of these, the runs added for the analysis of the shells (methods run: r²SCAN) used 8.9 vCPU-hours.", "Of these, the runs added for the analysis of the Fermi level (methods run: r²SCAN) used 8.9 vCPU-hours.", "A calculation may also rest on runs that weren't added for it."]}}